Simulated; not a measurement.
{"formula": "HgSnSe", "space_group": "P3m1", "property": "Mössbauer parameters", "of": {"nucleus": "119Sn"}, "method": {"name": "r²SCAN+rVV10", "program": "dft", "known_error": "In our tests its isomer shifts missed 27 measured ones by 0.12 mm/s on average, and its splittings were typically a quarter off, and too large for tin(II)."}, "notes": ["The parameters are for atoms at rest. Velocities are for the γ ray of 23.87 keV. The splitting has the sign of eQVzz, for the excited level's tabulated quadrupole moment Q of −132 mb (Stone, IAEA, INDC(NDS)-0833, 2021).", "The isomer shift is against CaSnO₃ or SnO₂, from the density at the nucleus by a straight line that is fitted to the measured shifts of 27 sites. How well it ranks similar crystals hasn't been tested.", "Spin–orbit coupling is left out, which can move the gradients at and beside Hg and Sn. In our tests it moved some heavy elements' by next to nothing, and Bi's in Bi₂Se₃ by over half."], "caution": "The crystal's structure or ground state is in some doubt; see the notes after the results.", "structure": {"cell": {"a": 4.23, "c": 5.324}, "sites": [["Hg", "1a", 0, 0, 0], ["Sn", "1b", "1/3", "2/3", 0.3514], ["Se", "1c", "2/3", "1/3", 0.6195]], "relaxed_in": "r²SCAN+rVV10", "starting_structure": "a calculated one from the Alexandria database"}, "values": {"sites": {"Sn": {"isomer_shift_mm_per_s": 3.18, "quadrupole_splitting_mm_per_s": 0.35, "Vzz_1e21_V_per_m2": -4.27, "asymmetry": 0, "Vzz_axis": "along c"}}}, "ground_state": {"method": "r²SCAN+rVV10", "program": "dft", "energy_above_hull_meV_per_atom": 82, "magnetic_order": "none"}, "notes_on_the_results": {"notes": ["By Löwdin's projections, Sn's valence shell holds 1.85 s and 2.16 p electrons, of which the p orbital along the axis of Vzz holds 0.80 electrons, and the two across it 0.68 each on average. These counts move charge from anions to cations, so they compare only between sites with like neighbours, and to about 0.03 electron. In our tests an imbalance of under 0.2 electron followed the gradient poorly. In a few test crystals an s electron was worth about +3.6 mm/s of shift, and a p electron −0.4.", "The remaining notes are on the crystal's structure and ground state.", "Another structure of this formula, one from Alexandria in space group Cmme, lies 39 meV per atom below the crystal.", "The ground state's bands, in r²SCAN+rVV10, touch or overlap only slightly, and that functional can close a real gap.", "Spin–orbit coupling takes the ground state's density of states at the Fermi level from 0.13 to 0.15 per eV per atom."]}, "run_times": {"this_property": ["r²SCAN+rVV10 single point with electric field gradients, 2 runs (3 atoms): 11 s (5,808 k-points) and 20 s (13,122 k-points) on 16 vCPUs (AMD EPYC).", "r²SCAN+rVV10 single point (3 atoms, 3,159 k-points): 29 s on 4 vCPUs (AMD EPYC).", "Together these used 10 vCPU-minutes."]}}